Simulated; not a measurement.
{"formula": "LiScPdIn", "space_group": "F-43m", "property": "relaxed structure and formation energy", "method": {"name": "r²SCAN", "program": "dft", "known_error": "On alloys and other crystals with few anions or none in our tests, it missed measured formation enthalpies by 0.05 eV per atom and volumes by 1.5% on average. Its competing phases and elements may have used any of our builds. Put on one zero, their energies agreed within 0.13 meV per atom in nine of ten, but about one magnetic run in fifty ended in another state."}, "notes": ["A learned potential took the relaxation's first steps, and DFT finished it. No distortion of lower symmetry was looked for, except any that an order of spins or orbitals brings, so the crystal may be unstable against one.", "The hull is built from a list of measured and predicted phases of these elements, in the same method. Most of those were relaxed by a learned potential and then loosely by DFT, which in a few left the potential's cell as it was.", "In our tests the cohesive energies of 22 transition metals missed by 0.4 eV per atom on average, and a compound carries its elements' errors in proportion.", "The states at the Fermi level are averaged over about 0.1 eV.", "Our list of phases has no other structure of this formula, so none was compared."], "values": {"formation_energy_eV_per_atom": -0.684, "energy_above_hull_meV_per_atom": 0, "cohesive_energy_eV_per_atom": 3.71, "band_gap_eV": 0.0, "states_at_fermi_level_per_eV_per_atom": 0.71, "unenhanced_sommerfeld_coefficient_mJ_per_K2_per_mol_of_atoms": 1.66, "density_g_per_cm3": 6.5, "volume_Å3_per_atom": 17.44, "magnetic_order": "none", "dimensions_of_bonding": 3, "is_polar": false, "nearest_neighbours_Å": {"Li–In": 2.83, "Li–Sc": 2.83, "Sc–Pd": 2.83}, "neighbours": {"Li": "4 Sc at 2.83 Å, 4 In at 2.83 Å and 6 Pd at 3.27 Å", "Sc": "4 Li at 2.83 Å, 4 Pd at 2.83 Å and 6 In at 3.27 Å", "Pd": "4 Sc at 2.83 Å, 4 In at 2.83 Å and 6 Li at 3.27 Å", "In": "4 Li at 2.83 Å, 4 Pd at 2.83 Å and 6 Sc at 3.27 Å"}, "lowest_mixture_of_other_formulas": [{"formula": "Sc2Pd2In", "space_group": "P4_2/mnm", "share_of_atoms": 0.625, "formation_energy_eV_per_atom": -0.867, "structure_is_from": "the Materials Project"}, {"formula": "Li2In", "space_group": "Cmcm", "share_of_atoms": 0.375, "formation_energy_eV_per_atom": -0.356, "structure_is_from": "the Materials Project"}], "energy_above_that_mixture_meV_per_atom": -9}, "structure": {"cell": {"a": 6.535}, "sites": [["Li", "4a", 0, 0, 0], ["Sc", "4c", 0.25, 0.25, 0.25], ["Pd", "4b", 0.5, 0.5, 0.5], ["In", "4d", 0.75, 0.75, 0.75]], "relaxed_in": "r²SCAN", "before_relaxation": {"source": "a calculated one from the Open Quantum Materials Database", "space_group": "F-43m", "cell": {"a": 6.568}, "sites": [["Li", "4a", 0, 0, 0], ["Sc", "4c", 0.25, 0.25, 0.25], ["Pd", "4b", 0.5, 0.5, 0.5], ["In", "4d", 0.75, 0.75, 0.75]]}}, "notes_on_the_results": {"notes": ["The formation energy is relative to bcc Li, hcp Sc (ferromagnetic in r²SCAN, unlike the real metal; the moments lower that metal by about 40 meV per Sc atom), fcc Pd (ferromagnetic in r²SCAN, unlike the real metal; the moments lower that metal by about 10 meV per Pd atom) and tetragonal In.", "The relaxed crystal is itself among the listed phases, one from Alexandria.", "No lower state came from starting with parallel or opposed spins."]}, "run_times": {"relaxation_and_ground_state": ["The learned potential PET-MAD, first guess at the structure, which DFT may not use (4 atoms): 12 s on 4 vCPUs (AMD EPYC).", "r²SCAN single point, 7 runs: from 6 s (4 atoms, 8×8×8 k-mesh, light settings) to 25 s (8 atoms, 256 k-points, spin-polarised, light settings) on 4 vCPUs (Intel Xeon), summing to 87 s.", "r²SCAN relaxation, 2 runs (4 atoms, 4 steps): 8 s (8×8×8 k-mesh) and 27 s (15×15×15 k-mesh) on 4 vCPUs (Intel Xeon).", "r²SCAN single point with band energies (4 atoms, 9×9×9 k-mesh, bands at 108 k-points): 11 s on 4 vCPUs (Intel Xeon).", "Together these used 9.7 vCPU-minutes."]}}